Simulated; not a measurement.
{"formula": "HgCd2Te3", "space_group": "Cmc2_1", "property": "doping limits", "method": {"name": "r²SCAN+rVV10 supercells of the charged native defects, at one k-point, corrected for their size, and set against HSE06's band edges", "program": "VASP 6.6.1, with our DFT code for the band edges and the permittivity, and pydefect 0.10.1 for the correction", "known_error": "Where two crystals' limits differed by 0.75 eV or more, the one with the lower value had reached the higher measured carrier density in 26 of 26 p-type pairs, mostly against three oxides, and 36 of 47 n-type ones, and in wide gaps the limits can be too hopeful by 0.7 eV or more."}, "notes": ["The limits are from vacancies of Hg, Cd and Te; interstitial Hg, Cd and Te; the antisites Te on Hg, Te on Cd, Hg on Te and Cd on Te. Net charges are in brackets, with any spin. With its electrons paired, each is taken at its usual charges, or, if it has none, at growing charges of both signs, up to one that is too great for it, and beyond 4 only as far as its ions' full charges lead. Unpaired electrons are tried where one of those states has a level for them. A listed state needn't be the defect's stable one anywhere in the gap, and at a high charge may include carriers that the host traps beside it. The supercell has 48 atoms, and its images lie 11.0 Å apart. There, at one mean-value k-point, away from Γ, VASP relaxed 67 defect structures with PBEsol, and then, with r²SCAN+rVV10, each defect's best at each charge that it held. A relaxation stops, often at its first step in the second functional, once it is predicted to gain under 4 meV more in the first or 8 meV in the second, and that gain is counted. One that runs out of steps may have up to 50 meV left. The size correction (after Kumagai and Oba) uses a static permittivity of 12.5 to 13.5 by axis.", "A limit is the Fermi level at which the first of these native defects costs nothing, and says nothing of whether a dopant dissolves or is shallow.", "The remaining notes are on the crystal's structure and ground state.", "The ground state's two gaps alone don't show whether spin–orbit coupling has inverted the bands.", "Without spin–orbit coupling, a narrow gap in r²SCAN+rVV10 of a compound of Sb, Te, Hg or Tl can be too wide as well as too narrow.", "With spin–orbit coupling a gap in r²SCAN+rVV10 is usually too narrow, unless the bands are inverted, so it needn't be nearer the real one than the gap without."], "caution": "Some of these results are doubtful; see the notes after them.", "values": {"host_band_gap_eV": 1.06, "p_type_limit_above_valence_band_eV": -0.25, "n_type_limit_below_conduction_band_eV": -0.14, "growth_for_these_limits": "the best for each doping"}, "structure": {"cell": {"a": 13.802, "b": 7.971, "c": 7.563}, "sites": [["Hg", "4a", 0, 0.1668, 0], ["Cd", "8b", 0.1669, 0.3333, 0.4988], ["Te", "4a", 0, 0.167, 0.374], ["Te", "8b", 0.1669, 0.3338, 0.8723]], "relaxed_in": "r²SCAN+rVV10", "starting_structure": "a calculated one from the Open Quantum Materials Database"}, "ground_state": {"method": "r²SCAN+rVV10", "program": "our DFT code", "energy_above_hull_meV_per_atom": 8, "magnetic_order": "none"}, "notes_on_the_results": {"notes": ["Aligned by the mean electrostatic potential, HSE06's valence-band top lies 0.21 eV below r²SCAN+rVV10's, and its conduction-band bottom 0.20 eV above r²SCAN+rVV10's, whose gap is 0.65 eV with the supercell's settings. These values leave out spin–orbit coupling, which narrows the ground state's gap by 0.25 eV. The chemical potentials are bounded by the crystal's competing phases, calculated in our DFT code with r²SCAN+rVV10 at 0 K. Any lower form of its own formula is ignored. These energies put the crystal 8 meV per atom above its competing phases of other formulas, which is within the functional's error, so it is taken as level with them, which narrows the chemical potentials' range or fixes them.", "p-type limit: −0.25 eV, counted from the valence-band top into the gap, and so inside the band. Only with the Fermi level there would interstitial Hg (2+) cost nothing. By HSE06's edges that is too near the edge to tell whether p-type doping is hindered. This is with chemical potentials, counted from the elements at 0 K, of −0.32 eV for Hg, −1.03 eV for Cd and 0.00 eV for Te, in equilibrium with elemental Te, solid CdTe from the Materials Project and solid HgTe from the Materials Project.", "In that growth, with the Fermi level at the valence-band top, the formation energies, in the order in which the donors would pin it, are 0.50 eV for interstitial Hg (2+), 0.63 eV for interstitial Cd (2+), 0.91 eV for Te on Cd (2+), 1.01 eV for Te on Hg (2+), 1.05 eV for Hg on Te (2+), 1.14 eV for the Te vacancy (2+), 1.03 eV for Te on Cd (+, spin 1/2), 1.05 eV for Te on Hg (+, spin 1/2), 2.23 eV for Cd on Te (2+), 1.51 eV for interstitial Hg (+, spin 1/2), 1.61 eV for interstitial Cd (+, spin 1/2), 1.85 eV for Hg on Te (+, spin 1/2), 2.36 eV for the Te vacancy (+, spin 1/2) and 2.84 eV for Cd on Te (+, spin 1/2). Interstitial Hg (2+) has 2 Te at 2.65 Å and 1 Hg at 2.99 Å, and one Hg atom has moved 1.5 Å away from it.", "n-type limit: −0.14 eV, counted from the conduction-band bottom into the gap, and so inside the band. Only with the Fermi level there would the Cd vacancy (2−) cost nothing. By HSE06's edges that is too near the edge to tell whether n-type doping is hindered. This is with chemical potentials, counted from the elements at 0 K, of 0.00 eV for Hg, −0.71 eV for Cd and −0.32 eV for Te, in equilibrium with elemental Hg, solid CdTe from the Materials Project and solid HgTe from the Materials Project.", "In that growth, with the Fermi level at the conduction-band bottom, the formation energies, in the order in which the acceptors would pin it, are 0.28 eV for the Cd vacancy (2−), 0.36 eV for the Hg vacancy (2−), 1.32 eV for the Te vacancy (2−), 2.76 eV for Hg on Te (3−, spin 1/2), 1.85 eV for Hg on Te (2−), 4.00 eV for Hg on Te (4−), 1.11 eV for the Cd vacancy (−, spin 1/2), 1.19 eV for the Hg vacancy (−, spin 1/2), 4.98 eV for Cd on Te (4−), 2.74 eV for Cd on Te (2−), 4.18 eV for Cd on Te (3−, spin 1/2), 3.19 eV for interstitial Te (2−), 1.66 eV for the Te vacancy (−, spin 1/2), 1.75 eV for Hg on Te (−, spin 1/2), 2.56 eV for Cd on Te (−, spin 1/2) and 2.73 eV for interstitial Te (−, spin 1/2). Where a defect costs more at a greater charge, by these energies it never takes that charge with the Fermi level in the gap. For a lower form of Cd on Te (4−) there is only a rough estimate from PBEsol, by which it would pin the Fermi level later. Around the Cd vacancy (2−), its 4 nearest Te (at first 2.82 Å away) move about 0.3 Å inwards.", "Te on Hg (4+), Te on Hg (3+), Te on Cd (4+), Te on Cd (3+), Hg on Te (4+), Hg on Te (3+), Cd on Te (4+) and Cd on Te (3+) are left out, since each doesn't hold that charge here, and takes electrons from the valence band or from distant atoms. Whether a defect holds a charge was tested only in PBEsol or r²SCAN, so a state that is left out might be held with the Fermi level between r²SCAN's band edge and HSE06's. The p-type limit lies beyond r²SCAN's own band edge, so such a state could pin the Fermi level sooner. A hole or an electron in a wide orbital that is made of a band's own states is taken to move with that band's edge from r²SCAN to HSE06. The formation energies above include that change, which is 0.21 eV for the Hg vacancy (−, spin 1/2), 0.21 eV for the Cd vacancy (−, spin 1/2), 0.40 eV for Hg on Te (4−) and 0.20 eV for Hg on Te (3−, spin 1/2).", "Another form of this crystal is 4 meV per atom lower, so this one may be unstable to a distortion that this supercell can't hold."]}, "run_times": {"this_property": ["Our DFT code, r²SCAN single point, 2 runs (12 atoms): 16 s (3×3×3 k-mesh) and 32 s (90 k-points) on 4 vCPUs (AMD EPYC).", "Our DFT code, r²SCAN single point with band energies (12 atoms, 60 k-points, bands at 70 k-points): 29 s on 16 vCPUs (AMD EPYC).", "Our DFT code, r²SCAN single point with band energies (12 atoms, 60 k-points, bands at 4 k-points): 26 s on 4 vCPUs (AMD EPYC).", "Our DFT code, HSE06 single point (12 atoms, 36 k-points): 2.9 min on 16 vCPUs (AMD EPYC).", "Our DFT code, r²SCAN single point with band energies (12 atoms, 60 k-points, bands at 4 k-points): 28 s on 4 vCPUs (AMD EPYC).", "Our DFT code, r²SCAN DFPT Γ-point phonons, permittivity and Born charges with their ground state (12 atoms, 90 k-points, further k-points of its own for the field's response): 3.2 min on 16 vCPUs (AMD EPYC).", "pydefect, finite-size charge corrections, 97 runs: 2 to 3 s each on 4 vCPUs, summing to 3.5 min.", "Its runs, timed or not, include those on the perfect crystal, and any on an element, but not those behind its hull of competing phases."]}}